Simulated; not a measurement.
{"kind": "the pinning of a ferroelectric domain wall by a point defect", "material": "AlN", "phase": "wurtzite (P6₃mc), whose non-polar parent has flat hexagonal layers. That phase is assumed, and needn't be the stable one, nor switch in practice", "condition": "on its own relaxed lattice", "wall": "180° wall on (10-10), the zigzag inversion boundary IDB*", "defect": "S in place of N, with a charge of +1", "site": "at (0.667, 0.333, 0) of the non-polar parent's cell", "method": "Plane-wave PAW DFT at 0 K, with no applied field and no zero-point energy, in our DFT code, whose builds are named with the runs below. The main method is r²SCAN+rVV10, on whose forces the structures were relaxed. The periodic cell has 216 sites and two walls, and is 24 Å long. Its vectors are held at the clean cell's, midway through a step. The defect repeats every 9.3 Å along the wall, one to 93 Å², and every energy is for that area. A uniform background balances its charge, with no correction. Its images make a charged sheet, whose field can attract a wall that is more polarisable than a domain. One wall was put at 4 places, 2.7 Å apart. At each, the defect began on its own site, wherever the switching had carried that, and its diffusion wasn't searched. Deep in a domain the defect lies 7.2 Å or more from either wall. Each time DFT relaxed it, the learned potential PET-MAD then relaxed 11 shaken copies, and DFT tried the lowest other forms that it found, and those from the wall's other places, if any. A wall's stated distance leaves out any slide or lean of under a fifth of a step. At its lowest place, the host's moves and any empty site count from a clean cell whose wall lies only about there, which can shift them by 0.1 Å or more. A climbing elastic band joins each place to the next. It began on the clean wall's path, and on another too where PET-MAD found a lower one from other orders of the moving rows. The wall was held flat, so that all the rows of atoms in one plane reverse together, and PET-MAD proposed the band's steps. A wall that moves row by row meets lower barriers. The values in r²SCAN, PBEsol, LDA and HSE06 are single points on the main method's structures, stretched to each one's own lattice, which tend to agree better than separate relaxations would. Our DFT code's energies are on a shifted 2×2×1 k-mesh, at a cutoff of 540 eV (510 in HSE06). Its search for lower electronic states was on for each of those points, which were closed shells, without spin.", "numerical_checks": "For 55 cases in AlN, GaN and ZnO, a cell of 1.5 or 2 times the area, with longer columns, changed 54 bindings by 0.012 eV on average (7% of their mean size, and 0.15 eV at most, though some under 0.04 eV rose by half or more), and one by 0.22 eV, or 46% (GaN's N vacancy with a charge of +3, which took another form in the wider cell). But the barrier through the defect, less the clean wall's, fell in 46 of the 47 that have one, on average by about 100% of its mean size, and in nine enough to change its sign. For three defects in PbTiO₃, at 2.25 times the area, those two changes were 27% and 87%. For six at HfO₂'s Pbca wall, at twice the area, they were 7% and 104%, and for a charged vacancy the second changed sign. At another of HfO₂'s (010) walls three bindings fell by 8 to 38%, most for a charged vacancy that had held the wall partway through a step. So barriers, and such bindings, hold only for the cell that is named. Other walls of fluorites, and the niobates, hadn't been compared so. In 16 cases VASP's bindings on the same structures differed by 4% on average. Three times as many shaken copies changed none of 15 defects in AlN, HfO₂ and PbTiO₃ by over 1 meV, but shakes can miss a lower form altogether. Only fluorites can have had such starts, and the method says if they did. ", "series": ["The 180° wall on (10-10), the zigzag inversion boundary IDB*, in AlN, on its own relaxed lattice, with a defect at (0.667, 0.333, 0) of the non-polar parent's cell, in a supercell of 216 sites, changing the defect"], "lab_check": "No measured barrier or binding energy was found, nor any directly measured wall energy, so those are unchecked. The main method met five of six marks on walls' structure and gap, which were set beforehand. At GaN's (10-10) wall one domain's Ga layers lie 7.5 pm along c from the other's N layers, against a measured 8 ± 1 (7% less), and the wall expands by 4.7 pm, against 0 ± 4, which is the miss (1.7% of the planes' spacing; Labat et al., doi:10.1021/acsnano.5b03857). That plane is lower than (11-20), as is seen. The gap there is unchanged within 0.4%, where luminescence suggests a fall of 0.55% (arXiv:1607.04036). That met its mark only barely, so small changes of a gap shouldn't be trusted. In GaN with 31% Sc, the steps between facing columns are 2% larger for the metals, and 15% smaller for N, than those imaged in a film that its authors modelled at that share (arXiv:2312.08645).", "doubts": ["Some of these results are doubtful; see the notes after them."], "frame": "The wall lies in the xy plane, with the domain A above it and B below, and a step moves it upwards, so that B grows. From the non-polar parent, A's cations are shifted against its anions towards +x, and B's towards −x, and at a 90° wall both towards +z as well. A row is a line of atoms along x.", "meanings": "The binding energy is how far the lowest of the wall's places lies below the defect deep in the domain that it prefers. It's about zero or negative for a defect that repels the wall. The highest climb is the largest rise from any place to a later one as the wall passes, where steps beyond those calculated are taken to have the clean barrier.", "binding_energy_eV": {"r²SCAN+rVV10": 0.079, "r²SCAN": 0.078, "PBEsol": 0.071, "LDA": 0.072, "HSE06": 0.076}, "energy_deep_in_B_less_that_deep_in_A_eV": {"r²SCAN+rVV10": 0.0, "r²SCAN": 0.0, "PBEsol": 0.0, "LDA": 0.0, "HSE06": 0.0}, "clean_wall's_barrier_eV": {"r²SCAN+rVV10": 3.109, "r²SCAN": 3.11, "PBEsol": 2.868, "LDA": 2.976, "HSE06": 3.071}, "barrier_of_the_step_through_the_defect_upwards_and_downwards_eV": {"r²SCAN+rVV10": [3.453, 3.636], "r²SCAN": [3.474, 3.643], "PBEsol": [3.153, 3.345], "LDA": [3.267, 3.467], "HSE06": [3.428, 3.602]}, "highest_climb_to_pass_the_defect_upwards_and_downwards_eV": {"r²SCAN+rVV10": [3.7, 3.779], "r²SCAN": [3.717, 3.795], "PBEsol": [3.387, 3.458], "LDA": [3.507, 3.58], "HSE06": [3.67, 3.747]}, "agreement": "The methods agree on the sign of the defect's binding energy to the wall, and span 10% of the largest value. The methods agree on the sign of the barrier of the step through the defect, as the mean of its two directions, less the clean wall's, and span 15% of the largest value. The methods agree on the sign of the highest climb to pass the defect, in the harder direction, less the clean wall's barrier, and span 14% of the largest value.", "as_the_wall_passes": {"states": ["defect deep in A", "wall 4.5 Å below the defect", "top of band 1", "wall 1.8 Å below the defect", "top of band 2", "wall 0.9 Å above the defect", "top of band 3", "wall 3.6 Å above the defect", "defect deep in B"], "energies_eV": {"r²SCAN+rVV10": [0.0, 0.019, 3.105, 0.247, 3.7, 0.064, 3.445, -0.079, 0.0], "r²SCAN": [0.0, 0.018, 3.105, 0.242, 3.717, 0.074, 3.448, -0.078, 0.0], "PBEsol": [0.0, 0.017, 2.87, 0.234, 3.387, 0.041, 3.176, -0.071, 0.0], "LDA": [0.0, 0.017, 2.976, 0.241, 3.507, 0.04, 3.287, -0.072, 0.0], "HSE06": [0.0, 0.018, 3.069, 0.242, 3.67, 0.069, 3.406, -0.076, 0.0]}}, "in_r²SCAN+rVV10": {"clean_wall_energy_mJ_per_m2": 257, "single_domain": {"lattice_Å": {"a": 3.104, "c": 4.973}, "change_of_polarisation_as_the_wall_passes_by_Berry_phases_µC_per_cm2": 269.7}, "deep_in_A": {"S in place of N": {"distances_to_the_nearest_counter_ions_Å": [2.2, 2.2, 2.21, 2.25, 3.13], "Bader_charge": -1.74}, "furthest_move_of_a_host_atom": "Al, by 0.40 Å"}, "deep_in_B": {"S in place of N": {"distances_to_the_nearest_counter_ions_Å": [2.2, 2.2, 2.21, 2.25, 3.13], "Bader_charge": -1.74}, "furthest_move_of_a_host_atom": "Al, by 0.40 Å"}, "at_the_lowest_of_the_wall's_places": {"S in place of N": {"distances_to_the_nearest_counter_ions_Å": [2.2, 2.2, 2.23, 2.25, 3.13], "Bader_charge": -1.74}, "furthest_move_of_a_host_atom": "Al, by 0.39 Å"}}, "from_the_last_filled_level_to_the_first_empty_one_on_the_k-mesh_deep_in_A_deep_in_B_and_at_the_lowest_place_eV": {"about": "The charged sheet bends the bands across this cell, which can narrow these by 1 eV or more, and in a squat cell its images can widen them. So they're neither the crystal's gap nor a lone defect's level.", "r²SCAN+rVV10": [5.24, 5.24, 5.19], "HSE06": [5.99, 5.99, 5.94], "with_the_walls_and_no_defect": {"r²SCAN+rVV10": 5.5, "HSE06": 6.26}}, "structure_in_r²SCAN+rVV10": {"about": "The atoms within 3.9 Å of the defect at the lowest of the wall's places, in Å from it.", "atoms": ["S 0.000 0.000 0.000", "Al -0.736 1.774 -1.071", "Al -0.736 -1.774 -1.071", "Al -0.748 0.000 2.096", "Al 2.252 0.000 -0.032", "N 2.510 0.000 1.807", "N 2.507 -1.584 -0.952", "N 2.507 1.584 -0.952", "N -0.052 -1.578 2.697", "N -0.052 1.578 2.697", "Al -3.126 0.000 -0.033", "N -0.041 -3.131 -0.032", "N -0.041 3.131 -0.032", "N -2.577 0.000 1.795", "N -2.584 -1.573 -0.947", "N -2.584 1.573 -0.947", "N -0.042 1.579 -2.767", "N -0.042 -1.579 -2.767", "Al 1.880 -1.552 2.654", "Al 1.880 1.553 2.654", "Al 1.864 -3.105 -0.040", "Al 1.864 3.105 -0.040", "Al -0.633 -3.107 1.783", "Al -0.633 3.108 1.783", "Al 1.867 1.559 -2.736", "Al 1.867 -1.559 -2.736", "Al -0.630 0.000 -3.643"]}, "notes_on_the_results": {"doubts": ["The lowest place is at an end of the range, so a deeper one may lie beyond it."]}, "run_times": ["r²SCAN+rVV10 relaxation of the unit cell in our DFT code, with starts or steps proposed by the learned potential PET-MAD, and its Berry phases (4 atoms): 26 s on 8 vCPUs (AMD EPYC).", "r²SCAN+rVV10 relaxations and elastic bands of a clean wall in our DFT code, with starts or steps proposed by the learned potential PET-MAD (36 atoms): 259 s on 8 vCPUs (AMD EPYC).", "r²SCAN+rVV10 single points in our DFT code, with a search for lower electronic states, 2 runs (36 to 216 atoms): 39 to 346 s each on 8 vCPUs (AMD EPYC).", "r²SCAN+rVV10 relaxations and elastic bands of the clean wall in the defect's cell, in our DFT code, with starts or steps proposed by the learned potential PET-MAD (216 atoms): 1,138 s on 16 vCPUs (AMD EPYC).", "r²SCAN+rVV10 relaxations of the defect with the wall at one place, in our DFT code, with starts or steps proposed by the learned potential PET-MAD, 6 runs (216 atoms): 121 to 309 s each on 16 vCPUs (AMD EPYC, AMD EPYC 9755, Intel Xeon).", "r²SCAN+rVV10 relaxations in our DFT code, where the defect's forms at the wall's places differed, from each other's (216 atoms): 176 s on 16 vCPUs (Intel Xeon).", "r²SCAN+rVV10 elastic bands of one step of the wall, in our DFT code, with starts or steps proposed by the learned potential PET-MAD, 3 runs (216 atoms): 1,022 to 2,726 s each on 16 vCPUs (Intel Xeon, Intel Xeon 6975P-C).", "r²SCAN relaxation of the unit cell in our DFT code, with starts or steps proposed by the learned potential PET-MAD, and its Berry phases (4 atoms): 22 s on 8 vCPUs (AMD EPYC).", "r²SCAN single points in our DFT code, with a search for lower electronic states (216 atoms): 166 s on 8 vCPUs (AMD EPYC).", "PBEsol relaxation of the unit cell in our DFT code, with starts or steps proposed by the learned potential PET-MAD, and its Berry phases (4 atoms): 20 s on 8 vCPUs (AMD EPYC).", "PBEsol single points in our DFT code, with a search for lower electronic states (216 atoms): 149 s on 8 vCPUs (AMD EPYC).", "LDA relaxation of the unit cell in our DFT code, with starts or steps proposed by the learned potential PET-MAD, and its Berry phases (4 atoms): 17 s on 8 vCPUs (AMD EPYC).", "LDA single points in our DFT code, with a search for lower electronic states (216 atoms): 111 s on 8 vCPUs (AMD EPYC).", "HSE06 relaxation of the unit cell in our DFT code, with starts or steps proposed by the learned potential PET-MAD (4 atoms): 19 s on 8 vCPUs (AMD EPYC).", "HSE06 single points in our DFT code, with a search for lower electronic states (216 atoms): 57 s on one H200.", "r²SCAN+rVV10 single points in our DFT code, with a search for lower electronic states (216 atoms): 459 s on 16 vCPUs (Intel Xeon 6975P-C).", "r²SCAN single points in our DFT code, with a search for lower electronic states (216 atoms): 230 s on 16 vCPUs (AMD EPYC).", "PBEsol single points in our DFT code, with a search for lower electronic states (216 atoms): 651 s on 16 vCPUs (Intel Xeon).", "LDA single points in our DFT code, with a search for lower electronic states (216 atoms): 210 s on 16 vCPUs (Intel Xeon 6975P-C).", "HSE06 single points in our DFT code, with a search for lower electronic states (216 atoms): 3,253 s on 16 vCPUs (AMD EPYC)."]}